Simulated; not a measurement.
{"formula": "NiPdSi2", "space_group": "P2_1/m", "property": "vacancy", "of": {"defect": "Si vacancy", "site": ["Si", "2e", 0.1587, 0.25, 0.9208], "charge": 0}, "method": {"name": "r²SCAN supercell, relaxed in a fixed cell", "program": "dft", "known_error": "In 25 pure metals the vacancy's energy was 0.3 eV from the measured one on average and up to 1.1 eV off; no alloy or metallic compound was checked, and of magnetic compounds only two oxides, whose O vacancies were 0.3 and 0.9 eV too high."}, "notes": ["It is in a supercell of 64 atoms that repeats every 10.4 Å.", "In the compound the chemical potential of Si is at most its element's, and wherever it is lower, the vacancy costs less by as much.", "An element's sites are numbered in the order in which the structure lists them."], "caution": "The crystal's structure or ground state is in some doubt; see the notes after the results.", "structure": {"cell": {"a": 5.359, "b": 3.41, "c": 5.86, "beta": 90.45}, "sites": [["Ni", "2e", 0.0071, 0.25, 0.3098], ["Pd", "2e", 0.5031, 0.25, 0.1958], ["Si", "2e", 0.1587, 0.25, 0.9208], ["Si", "2e", 0.704, 0.25, 0.578]], "relaxed_in": "r²SCAN", "starting_structure": "an ordered model of a disordered alloy, made by putting other elements into a structure from the Materials Project or the Crystallography Open Database and relaxing it with the learned potential PET-OMat"}, "values": {"formation_energy_with_its_atom_put_in_its_element_eV": 1.07, "the_same_with_no_atom_moved_eV": 1.41, "element_as": "Si (space group Fd-3m)", "change_of_net_moment_muB": 0.0}, "ground_state": {"method": "r²SCAN", "program": "dft", "energy_above_hull_meV_per_atom": 38, "magnetic_order": "none"}, "notes_on_the_results": {"notes": ["Of the sites that DFT relaxed, the cheapest is Si1.", "Relaxing moves the nearest atoms: 3 Ni by 0.09 Å outwards on average; 3 Pd by under 0.01 Å on average; 2 Si by 0.14 Å inwards on average.", "A learned potential (PET-OMat) gave DFT its first guesses, and found no other low minimum by pushing the atoms around this vacancy. Also relaxed: Si2 from its first guess, 0.30 eV higher (its largest move is Si's 0.10 Å); Si2 from a pushed guess, 0.96 eV higher (its largest move is Si's 1.84 Å and its shortest new contact is Si–Si at 2.39 Å); Si2 from another pushed guess, 1.00 eV higher (its largest move is Si's 1.60 Å and its shortest new contact is Ni–Si at 2.34 Å). That comparison is only on the relaxation's coarser k-points.", "The remaining notes are on the crystal's structure and ground state.", "Another structure of this formula, one from the Materials Project in space group Pmc2_1, lies 9 meV per atom below the crystal."]}, "run_times": {"this_property": ["The learned potential PET-OMat, relaxations of a supercell with a vacancy (63 atoms, 2 defect positions): 56 s on 16 vCPUs (AMD EPYC).", "r²SCAN relaxation in a fixed cell, 5 runs (3×3×3 k-mesh): from 62 s (63 atoms, 4 steps) to 98 s (63 atoms, 5 steps) on 16 vCPUs (AMD EPYC), summing to 6.2 min.", "r²SCAN single point, 12 runs: from 14 s (8 atoms, 1,440 k-points) to 3.1 min (63 atoms, 180 k-points) on 16 vCPUs (AMD EPYC), summing to 22 min.", "r²SCAN single point (8 atoms, 216 k-points): 10 s on 4 vCPUs (AMD EPYC).", "Together these used 7.9 vCPU-hours.", "Its runs, timed or not, include those on the perfect crystal, but not any shared ones behind its element's energy."]}}